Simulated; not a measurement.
{"formula": "Hg3BeS4", "space_group": "I-42m", "property": "Seebeck coefficient against doping and temperature", "of": {"carriers": "electrons"}, "method": {"name": "Boltzmann equation at a constant relaxation time, on r²SCAN's bands with spin–orbit coupling", "program": "The DFT code and BoltzTraP2 26.3.1", "known_error": "In our tests on 18 doped crystals with gaps under 1 eV in r²SCAN, it missed 76 measured coefficients by 24 μV/K in the median, and nine in ten by under 100."}, "notes": ["BoltzTraP2 interpolated the bands from 179 k-points that symmetry leaves distinct, and misses further points near the edges by about 1 meV.", "Each mass is that of one parabolic band with as many electrons and the same conductivity or Seebeck coefficient. Those are of the electrons alone, and count the undoped crystal's own among them.", "The values without an axis are for grains of all orientations side by side.", "While one sign of carrier conducts, the coefficient depends on how the relaxation time changes with energy, and not on its length. The second set of values has scattering in proportion to the density of states, which in doped crystals missed measurements by more, nearly always falling short, and sometimes had the wrong sign.", "The highest power factor is sought among the dopings of 10¹⁷ to 10²¹ per cm³ that give the coefficient the carriers' own sign, and leave the Fermi level within 0.5 eV of the gap.", "Doping only moves the Fermi level in the static crystal's bands, which is crude at 10²¹ per cm³. Phonon drag and polarons are left out, and whether the crystal can be so doped or so heated isn't calculated."], "caution": "Some of these results are doubtful; see the notes after them.", "values": {"net_doping_per_cm3": [1e+18, 1e+19, 1e+20, 1e+21], "seebeck_coefficient_microvolt_per_K": {"300 K": [-221, -77, -24, null], "600 K": [-314, -141, -48, null], "900 K": [-352, -191, -72, null]}, "seebeck_coefficient_with_scattering_by_density_of_states_microvolt_per_K": {"300 K": [-167, -38, -3, null], "600 K": [-250, -84, -7, null], "900 K": [-297, -123, -15, null]}, "seebeck_coefficient_by_axis_microvolt_per_K": {"a": {"300 K": [-220, -77, -24, null], "600 K": [-313, -141, -48, null], "900 K": [-353, -191, -71, null]}, "c": {"300 K": [-221, -78, -24, null], "600 K": [-315, -142, -48, null], "900 K": [-348, -192, -72, null]}}, "conductivity_over_relaxation_time_1e18_per_ohm_m_s": {"300 K": [0.22, 1.9, 12, null], "600 K": [0.2, 1.8, 11, null], "900 K": [0.19, 1.6, 11, null]}, "conductivity_over_relaxation_time_by_axis_1e18_per_ohm_m_s": {"a": {"300 K": [0.24, 2.0, 12, null], "600 K": [0.21, 1.9, 12, null], "900 K": [0.2, 1.7, 12, null]}, "c": {"300 K": [0.2, 1.7, 11, null], "600 K": [0.17, 1.6, 10, null], "900 K": [0.17, 1.4, 10, null]}}, "undoped_seebeck_coefficient_microvolt_per_K": {"600 K": -472, "900 K": -305}, "undoped_seebeck_coefficient_with_scattering_by_density_of_states_microvolt_per_K": {"600 K": -627, "900 K": -399}, "undoped_seebeck_coefficient_by_axis_microvolt_per_K": {"a": {"600 K": -495, "900 K": -322}, "c": {"600 K": -419, "900 K": -268}}, "undoped_conductivity_over_relaxation_time_1e18_per_ohm_m_s": {"600 K": 0.0026, "900 K": 0.064}, "undoped_conductivity_over_relaxation_time_by_axis_1e18_per_ohm_m_s": {"a": {"600 K": 0.0027, "900 K": 0.066}, "c": {"600 K": 0.0024, "900 K": 0.059}}, "undoped_carriers_of_each_sign_per_cm3": {"600 K": 1.1e+16, "900 K": 3.2e+17}, "fermi_level_above_the_conduction_band_bottom_eV": {"300 K": [0.01, 0.13, 0.46, null], "600 K": [-0.05, 0.11, 0.45, null], "900 K": [-0.13, 0.07, 0.43, null]}, "conductivity_mass_in_electron_masses": {"300 K": [0.13, 0.15, 0.24, null], "600 K": [0.14, 0.16, 0.25, null], "900 K": [0.16, 0.17, 0.25, null]}, "seebeck_mass_in_electron_masses": {"300 K": [0.11, 0.12, 0.17, null], "600 K": [0.12, 0.13, 0.17, null], "900 K": [0.13, 0.14, 0.18, null]}, "highest_power_factor_over_relaxation_time_1e10_W_per_m_K2_s": {"300 K": 1.3, "600 K": 3.5, "900 K": 6.5}, "doping_at_that_power_factor_per_cm3": {"300 K": 3e+18, "600 K": 1e+19, "900 K": 3e+19}, "seebeck_coefficient_at_that_power_factor_microvolt_per_K": {"300 K": -134, "600 K": -134, "900 K": -130}, "gap_of_these_bands_eV": 0.78}, "structure": {"cell": {"a": 5.661, "c": 11.19}, "sites": [["Hg", "2a", 0, 0, 0], ["Hg", "4d", 0, 0.5, 0.25], ["Be", "2b", 0, 0, 0.5], ["S", "8i", 0.2164, 0.2164, 0.39]], "relaxed_in": "r²SCAN", "starting_structure": "a calculated one from the Open Quantum Materials Database"}, "ground_state": {"method": "r²SCAN", "program": "dft", "energy_above_hull_meV_per_atom": 50, "magnetic_order": "none"}, "notes_on_the_results": {"notes": ["The undoped crystal's own electrons and holes change the coefficient by 10 μV/K or more up to 10¹⁸ per cm³ at 900 K, and the second set's often at heavier doping and lower temperature too. Those values hang on the gap, and on giving electrons and holes the same relaxation time. r²SCAN usually makes a gap too narrow. HSE06 gives these bands a gap of 1.38 eV.", "The bands have a gap of 0.78 eV, against a gap of 0.79 eV without spin–orbit coupling.", "Within 0.3 eV of their bottom, the conduction bands have minima at Γ (one valley).", "The undoped values hang on the gap, and the coefficient above all on the assumption that electrons and holes have the same relaxation time. At 600 K they hold only for a perfect crystal, since a real one's defects can outnumber so few carriers. At 300 K the gap is too wide for the sums to give them.", "A null Seebeck coefficient at one doping is where the Fermi level would lie over 0.5 eV beyond the gap, which wasn't calculated.", "The remaining notes are on the crystal's structure and ground state.", "Without spin–orbit coupling, a narrow gap in r²SCAN of a compound of Sb, Te, Hg or Tl can be too wide as well as too narrow."]}, "run_times": {"this_property": ["r²SCAN+SOC single point with band energies, 4 runs (8 atoms, 5×5×5 k-mesh): from 11 s (bands at 20 k-points) to 23 s (bands at 97 k-points) on 16 vCPUs (AMD EPYC), summing to 66 s.", "BoltzTraP2, band interpolation and Boltzmann transport (8 atoms, 10 bands, 179 irreducible k-points): 8 s on 4 vCPUs (AMD EPYC).", "BoltzTraP2, band interpolation and search for valleys (8 atoms, 10 bands, 179 irreducible k-points): 7 s on 4 vCPUs (AMD EPYC).", "Together these used 19 vCPU-minutes."]}}